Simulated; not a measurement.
{"formula": "Sr2MgRh4P3", "space_group": "P-4m2", "property": "relaxed structure and formation energy", "method": {"name": "r²SCAN", "program": "dft", "known_error": "On compounds other than oxides and halides in our tests, it missed measured formation enthalpies by 0.06 eV per atom and volumes by 1.6% on average. Its competing phases and elements may have used any of our builds. Put on one zero, their energies agreed within 0.13 meV per atom in nine of ten, but about one magnetic run in fifty ended in another state."}, "notes": ["A learned potential took the relaxation's first steps, and DFT finished it. No distortion of lower symmetry was looked for, except any that an order of spins or orbitals brings, so the crystal may be unstable against one.", "The hull is built from a list of measured and predicted phases of these elements, in the same method. Most of those were relaxed by a learned potential and then loosely by DFT, which in a few left the potential's cell as it was.", "In our tests the cohesive energies of 22 transition metals missed by 0.4 eV per atom on average, and a compound carries its elements' errors in proportion.", "The states at the Fermi level are averaged over about 0.1 eV.", "A label such as Rh1 counts that element's sites, in the structure's order.", "Our list of phases has no other structure of this formula, so none was compared."], "values": {"formation_energy_eV_per_atom": -0.906, "energy_above_hull_meV_per_atom": 101, "cohesive_energy_eV_per_atom": 4.63, "band_gap_eV": 0.0, "states_at_fermi_level_per_eV_per_atom": 0.41, "unenhanced_sommerfeld_coefficient_mJ_per_K2_per_mol_of_atoms": 0.97, "density_g_per_cm3": 6.76, "volume_Å3_per_atom": 17.29, "magnetic_order": "none", "dimensions_of_bonding": 3, "is_polar": false, "nearest_neighbours_Å": {"Rh–P": 2.32, "Mg–Rh": 2.54, "Sr–Rh": 3.1}, "neighbours": {"Sr": "8 Rh (4 at 3.10 and 4 at 3.27 Å), 6 P (4 at 3.16 and 2 at 3.29 Å) and 2 Mg at 3.29 Å [SrP₆ trigonal prism; 1 more P at 3.86 Å]", "Mg": "4 Rh at 2.54 Å, 4 P at 2.91 Å and 4 Sr at 3.29 Å", "Rh1 and Rh2": "4 P at 2.44 Å, 4 Rh at 2.91 Å and 4 Sr at 3.27 Å [RhP₄ tetrahedron, angles 107 to 115°]", "Rh3": "3 P (1 at 2.32 and 2 at 2.54 Å), 2 Mg at 2.54 Å and 4 Sr at 3.10 Å", "P1": "4 Rh at 2.54 Å, 4 Mg at 2.91 Å and 4 Sr at 3.29 Å [distorted PRh₄Mg₄Sr₄ cuboctahedron]", "P2": "5 Rh (1 at 2.32 and 4 at 2.44 Å) and 4 Sr at 3.16 Å"}, "lowest_mixture_of_other_formulas": [{"formula": "SrRhP", "space_group": "P2_13", "share_of_atoms": 0.6, "formation_energy_eV_per_atom": -1.155, "structure_is_by_analogy": true}, {"formula": "MgRh2P", "space_group": "Pnma", "share_of_atoms": 0.4, "formation_energy_eV_per_atom": -0.785, "structure_is_from": "OQMD"}], "energy_above_that_mixture_meV_per_atom": 101}, "structure": {"cell": {"a": 4.113, "c": 10.217}, "sites": [["Sr", "2g", 0, 0.5, 0.2508], ["Mg", "1a", 0, 0, 0], ["Rh", "1c", 0.5, 0.5, 0.5], ["Rh", "1d", 0, 0, 0.5], ["Rh", "2g", 0, 0.5, 0.8549], ["P", "1b", 0.5, 0.5, 0], ["P", "2g", 0, 0.5, 0.6281]], "relaxed_in": "r²SCAN", "before_relaxation": {"source": "a calculated one from the Alexandria database", "space_group": "P-4m2", "cell": {"a": 4.139, "c": 10.293}, "sites": [["Sr", "2g", 0, 0.5, 0.2508], ["Mg", "1a", 0, 0, 0], ["Rh", "1c", 0.5, 0.5, 0.5], ["Rh", "1d", 0, 0, 0.5], ["Rh", "2g", 0, 0.5, 0.8553], ["P", "1b", 0.5, 0.5, 0], ["P", "2g", 0, 0.5, 0.6284]]}}, "notes_on_the_results": {"notes": ["Through its 6 P, Sr shares faces with 2 Sr, edges with 2 Sr, 2 Mg and 9 Rh, and corners with 8 Sr (Sr–P–Sr 127 to 134°), 4 Mg and 10 Rh. Through its 4 P, Mg shares edges with 4 Sr, 4 Mg and 4 Rh, and corners with 8 Sr, 4 Mg (Mg–P–Mg 180°) and 8 Rh. Through their 4 P, Rh1 and Rh2 each share edges with 4 Sr and 4 Rh, and corners with 8 Sr and 8 Rh (Rh–P–Rh 115 to 122°). Through its 3 P, Rh3 shares edges with 5 Sr and 2 Mg, and corners with 2 Sr, 4 Mg and 10 Rh (Rh–P–Rh 108 to 122°).", "The formation energy is relative to fcc Sr (ferromagnetic in r²SCAN, unlike the real metal; the moments lower that metal by about 8 meV per Sr atom), hcp Mg, fcc Rh and black P (measured enthalpies usually start from red P or else from white P, which lies higher).", "No lower state came from starting with parallel spins."]}, "run_times": {"relaxation_and_ground_state": ["The learned potential PET-MAD, first guess at the structure, which DFT may not use (10 atoms): 13 s on 4 vCPUs (AMD EPYC).", "r²SCAN single point, 5 runs (10 atoms): from 16 s (196 k-points, light settings) to 35 s (486 k-points) on 4 vCPUs (Intel Xeon), summing to 2.1 min.", "r²SCAN relaxation (10 atoms, 256 k-points, 5 steps): 9 s on 16 vCPUs (AMD EPYC).", "r²SCAN single point with band energies (10 atoms, 256 k-points, bands at 126 k-points): 13 s on 16 vCPUs (Intel Xeon).", "Together these used 15 vCPU-minutes."]}}